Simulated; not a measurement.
{"formula": "Ce2BiH3", "space_group": "C2/m", "property": "Bader charges", "method": {"name": "r²SCAN, with Bader's analysis of the density", "program": "our DFT code", "known_error": "In our tests on over 100 crystals, our DFT code's and VASP's mean charges of an element differed by 0.01 e in the median, and by about 0.3 e at most, in perchlorates, where our DFT code's match a calculation with all the electrons."}, "notes": ["Sites are numbered by element in the order of the structure's list, and are given only where an element's atoms differ by 0.05 e or more.", "A Bader charge is not an oxidation state: in a salt it's usually smaller, and in an alloy it also counts how the atoms share the space.", "Our own script averages the atoms' charges, and gives any maximum of the density on a bond between two like atoms of a non-metal or metalloid to those atoms.", "The values leave out spin–orbit coupling.", "The remaining notes are on the crystal's structure and ground state.", "r²SCAN leaves the 4f electron of trivalent Ce at the Fermi level, which can make an insulator a metal. A partly filled 4f shell has several states in r²SCAN, and a calculation can end in one that is up to 0.1 eV per atom above the lowest.", "The ground state leaves out spin–orbit coupling, which may narrow or close its gap.", "Beside the open 4f shell of trivalent Ce, Eu or Yb, the gap in r²SCAN usually opens at the 4f levels, and was 4 to 8 times too narrow in our tests on five oxides.", "r²SCAN can choose the wrong magnetic order, or give one to a crystal that really has none."], "values": {"mean_charges_e": {"Ce": 1.65, "Bi": -1.37, "H": -0.64}, "charges_of_unlike_sites_e": {"Ce1": 1.62, "Ce2": 1.68}, "mean_basin_volumes_Å3": {"Ce": 21.5, "Bi": 41.0, "H": 8.9}}, "structure": {"cell": {"a": 15.786, "b": 4.146, "c": 7.454, "beta": 114.79}, "sites": [["Ce", "4i", 0.0266, 0, 0.2632], ["Ce", "4i", 0.3005, 0, 0.3256], ["Bi", "4i", 0.3651, 0, 0.9476], ["H", "4i", 0.0944, 0, 0.6188], ["H", "4i", 0.1914, 0, 0.4728], ["H", "4i", 0.4425, 0, 0.5918]], "relaxed_in": "r²SCAN", "starting_structure": "a calculated one from the Open Quantum Materials Database"}, "ground_state": {"method": "r²SCAN", "program": "our DFT code", "energy_above_hull_meV_per_atom": 22, "magnetic_order": "ferromagnetic"}, "run_times": {"this_property": ["Our DFT code, r²SCAN single point with Bader charges (12 atoms, 450 k-points, spin-polarised): 9.8 min on 16 vCPUs (AMD EPYC)."]}}